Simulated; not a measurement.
{"formula": "CaIn3Bi4", "space_group": "C2/m", "property": "electric field gradients and quadrupole couplings", "method": {"name": "r²SCAN+rVV10", "program": "dft", "known_error": "In our tests on 74 crystals, 83 quadrupole couplings of various elements lay typically 10% from the measured ones, and within 25% four times in five, though small ones can be far off."}, "notes": ["The gradients are for atoms at rest. Vzz is the tensor's principal value of largest size. A coupling is the size of eQVzz/h, for the isotope's tabulated quadrupole moment Q (Stone, IAEA, INDC(NDS)-0833, 2021, and for Bi arXiv:2503.19488). A site's number counts its element's sites in the structure's order. The gradients are calculated with harder PAW data than usual, which can change the gradients at elements other than Bi by about a tenth.", "Spin–orbit coupling is left out, which can move the gradients at and beside In and Bi. In our tests it moved some heavy elements' by next to nothing, and Bi's in Bi₂Se₃ by over half.", "At Ca, In1 and In2, a coarser mesh of k-points may change the gradient by up to a quarter, or by 0.04 × 10²¹ V/m² where it is small."], "structure": {"cell": {"a": 11.103, "b": 4.735, "c": 9.865, "beta": 115.57}, "sites": [["Ca", "2a", 0, 0, 0], ["In", "2c", 0, 0, 0.5], ["In", "4i", 0.4972, 0, 0.2626], ["Bi", "4i", 0.245, 0, 0.3684], ["Bi", "4i", 0.2538, 0, 0.8818]], "relaxed_in": "r²SCAN+rVV10", "starting_structure": "a calculated one from the Alexandria database"}, "values": {"sites": {"Ca": {"Vzz_1e21_V_per_m2": -0.96, "asymmetry": 0.51, "isotope": "43Ca", "quadrupole_coupling_size_MHz": 0.944, "highest_NQR_line_MHz": 0.197}, "In1": {"Vzz_1e21_V_per_m2": 2.95, "asymmetry": 0.47, "isotope": "115In", "quadrupole_coupling_size_MHz": 55.1, "highest_NQR_line_MHz": 9.02}, "In2": {"Vzz_1e21_V_per_m2": 2.99, "asymmetry": 0.16, "isotope": "115In", "quadrupole_coupling_size_MHz": 55.8, "highest_NQR_line_MHz": 9.28}, "Bi1": {"Vzz_1e21_V_per_m2": -29.0, "asymmetry": 0.15, "Vzz_axis": "at 67° to its shortest bond (to In)", "isotope": "209Bi", "quadrupole_coupling_size_MHz": 296, "highest_NQR_line_MHz": 49.3}, "Bi2": {"Vzz_1e21_V_per_m2": -47.3, "asymmetry": 0.45, "Vzz_axis": "at 83° to its shortest bond (to Bi)", "isotope": "209Bi", "quadrupole_coupling_size_MHz": 482, "highest_NQR_line_MHz": 79.1}}}, "ground_state": {"method": "r²SCAN+rVV10", "program": "dft", "energy_above_hull_meV_per_atom": 101, "magnetic_order": "none"}, "notes_on_the_results": {"notes": ["By Löwdin's projections, Bi1's p orbital along the axis of Vzz holds 1.11 electrons, and the two across it 0.99 each on average; Bi2's p orbital along the axis of Vzz holds 1.22 electrons, and the two across it 1.01 each on average. These counts move charge from anions to cations, so they compare only between sites with like neighbours, and to about 0.03 electron. In our tests such counts followed large changes of a gradient, but not always those of about 10%."]}, "run_times": {"this_property": ["r²SCAN+rVV10 single point with electric field gradients, 2 runs (8 atoms, 800 eV cutoff): 63 s (882 k-points) and 84 s (1,944 k-points) on 16 vCPUs (AMD EPYC).", "r²SCAN+rVV10 single point (8 atoms, 400 k-points): 15 s on 16 vCPUs (AMD EPYC).", "Together these used 43 vCPU-minutes."]}}